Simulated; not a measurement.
{"material": "amorphous Zr₀.₆La₀.₄O₁.₈ on Si₃Ge", "family": "amorphous insulators on silicon, germanium and other cubic channels", "design": {"channel": "Si3Ge", "host": "Zr", "guest": "La", "share": 0.4, "nitrogen": 0}, "what": "one cell of amorphous Zr₀.₆La₀.₄O₁.₈", "formula": "La14Zr21O63", "method": "Quenched from the melt with the learned potential PET-MAD, which also gave the vibrations, and relaxed with its cell in r²SCAN (our DFT code). The gap with vibrations is from one snapshot, so its difference from the gap at rest is noisy. A gap is at Γ. It passes over one filled level for every 20 anions, and up to as many empty ones that are spread over fewer than ten atoms. The optical permittivity is from r²SCAN in VASP.", "check_against_measurements": {"summary": "This method failed its check, against internal photoemission from one group on 12 channels and photoemission from seven groups on silicon. Between channels, a change in the insulator's conduction edge over the channel's valence edge was 0.68 eV off (root mean square), where 0.5 was allowed and predicting no change gives 0.70. A change of insulator was 0.69 eV off for electrons, against 0.64, and 0.87 for holes, against 0.92. Without silica, both were about twice as far off as predicting no change. Against internal photoemission, the conduction edges of insulators other than silica lay 0.5 eV too low on silicon, on average, and 0.5 eV too high on germanium. Barriers for holes were 0.7 eV too high on average, and Al₂O₃'s and HfO₂'s on silicon 0.9 to 2.3 eV too high. Nine of the alloy channels weren't compared, SiGe among them. The channel's gap, which the barrier for electrons subtracts, is unchecked, as are the density, the permittivity and the bonds.", "properties": {}}, "caveats": ["By our own rule, a cell is partly crystallised if its cations' strongest Bragg peak is over half a perfect crystal's. Glassy ones have 0.15 to 0.4 of it, and some lie between.", "The hybrid's gaps of these glasses can miss those of real films by about 2 eV either way. Silica's is 9.9 eV against a measured 8.9 (Afanas'ev and Stesmans, 2000)."], "quench_ps": 14.1, "partly_crystallised": false, "density_g_cm3": 5.892, "optical_permittivity_zz": 4.517, "gap_ev": {"r2scan": 4.251, "hse06": 5.342, "dielectric_dependent_pbe0": 5.836, "dielectric_dependent_pbe0_with_vibrations": 5.59}, "cations": {"La": {"anions_around": 7.714, "median_bond_angstrom": 2.514}, "Zr": {"anions_around": 6.238, "median_bond_angstrom": 2.123}}, "largest_force_left_ev_angstrom": 0.031, "structure_from_learned_potential": {"lattice_angstrom": [[11.135, 0.0, 0.0], [0.0, 11.135, 0.0], [0.0, 0.0, 11.135]], "sites_fractional": [["O", 0.0227, 0.6329, 0.2312], ["La", 0.2363, 0.6138, 0.1449], ["La", 0.1783, 0.1122, 0.2528], ["O", 0.4281, 0.7944, 0.6033], ["Zr", 0.7077, 0.9005, 0.371], ["Zr", 0.3455, 0.3895, 0.3663], ["O", 0.2281, 0.7271, 0.9567], ["O", 0.3488, 0.4709, 0.0226], ["Zr", 0.5191, 0.4211, 0.6332], ["O", 0.3758, 0.393, 0.7788], ["O", 0.8409, 0.5346, 0.9812], ["O", 0.1662, 0.5606, 0.759], ["O", 0.2035, 0.1981, 0.7224], ["O", 0.0548, 0.0253, 0.6877], ["Zr", 0.6685, 0.3847, 0.3096], ["Zr", 0.5194, 0.3923, 0.9424], ["O", 0.1148, 0.443, 0.1057], ["O", 0.7903, 0.2996, 0.4275], ["O", 0.3507, 0.0395, 0.5872], ["La", 0.7253, 0.5942, 0.806], ["O", 0.8532, 0.4648, 0.215], ["Zr", 0.1013, 0.101, 0.8671], ["O", 0.512, 0.276, 0.3381], ["O", 0.4247, 0.8429, 0.8775], ["O", 0.5451, 0.5756, 0.9453], ["O", 0.842, 0.2542, 0.7126], ["O", 0.916, 0.1266, 0.9287], ["O", 0.6577, 0.788, 0.8427], ["O", 0.6918, 0.7787, 0.5176], ["Zr", 0.0279, 0.4401, 0.2734], ["O", 0.9026, 0.7625, 0.7201], ["Zr", 0.1454, 0.1438, 0.5566], ["O", 0.2709, 0.2284, 0.4463], ["Zr", 0.2458, 0.3192, 0.0455], ["O", 0.9947, 0.7478, 0.4965], ["O", 0.4396, 0.9628, 0.0839], ["O", 0.9814, 0.0258, 0.2346], ["Zr", 0.1908, 0.3833, 0.7596], ["La", 0.0352, 0.835, 0.3165], ["O", 0.5487, 0.8188, 0.3164], ["O", 0.4222, 0.5355, 0.2762], ["Zr", 0.2757, 0.8747, 0.5491], ["La", 0.8796, 0.9583, 0.061], ["O", 0.8326, 0.5018, 0.6368], ["Zr", 0.9029, 0.3465, 0.5721], ["Zr", 0.7598, 0.1382, 0.8157], ["O", 0.3827, 0.0382, 0.316], ["La", 0.137, 0.585, 0.539], ["O", 0.2693, 0.023, 0.8548], ["O", 0.4259, 0.7316, 0.1169], ["Zr", 0.8682, 0.1496, 0.3281], ["Zr", 0.3908, 0.8726, 0.2465], ["O", 0.6681, 0.5742, 0.2805], ["O", 0.1792, 0.1374, 0.0449], ["O", 0.6153, 0.3946, 0.7864], ["O", 0.9942, 0.2616, 0.2384], ["Zr", 0.4608, 0.1301, 0.459], ["La", 0.0393, 0.7218, 0.8622], ["O", 0.1935, 0.4899, 0.3471], ["Zr", 0.2741, 0.9021, 0.9857], ["O", 0.4864, 0.2466, 0.5946], ["O", 0.6748, 0.7193, 0.0904], ["Zr", 0.5451, 0.5893, 0.1392], ["O", 0.7517, 0.2468, 0.2071], ["La", 0.5805, 0.1423, 0.1187], ["O", 0.0875, 0.3713, 0.6135], ["Zr", 0.9326, 0.9084, 0.6171], ["La", 0.4997, 0.6579, 0.4557], ["O", 0.4183, 0.2417, 0.9836], ["La", 0.8161, 0.622, 0.465], ["La", 0.3696, 0.664, 0.7888], ["La", 0.6041, 0.8984, 0.6748], ["O", 0.1906, 0.775, 0.6646], ["O", 0.686, 0.2456, 0.9596], ["O", 0.3588, 0.4847, 0.5317], ["O", 0.9296, 0.7612, 0.0415], ["La", 0.8695, 0.3328, 0.0404], ["O", 0.6776, 0.9876, 0.0019], ["O", 0.1465, 0.9855, 0.4557], ["Zr", 0.5719, 0.8393, 0.991], ["O", 0.1134, 0.3104, 0.9024], ["O", 0.2176, 0.8824, 0.1705], ["O", 0.8267, 0.777, 0.2865], ["O", 0.5413, 0.5997, 0.6753], ["La", 0.4082, 0.1535, 0.7769], ["O", 0.8034, 0.9886, 0.7122], ["O", 0.0777, 0.9308, 0.9386], ["O", 0.6116, 0.4627, 0.4776], ["O", 0.5946, 0.0813, 0.7735], ["O", 0.2949, 0.7747, 0.3901], ["O", 0.9934, 0.1925, 0.4754], ["O", 0.9721, 0.4813, 0.4435], ["Zr", 0.841, 0.6412, 0.1431], ["O", 0.5874, 0.4071, 0.1211], ["O", 0.2816, 0.2941, 0.2172], ["O", 0.5987, 0.0193, 0.4756], ["O", 0.8641, 0.9735, 0.4523], ["O", 0.7369, 0.028, 0.2458]]}, "structure_after_r2scan": {"lattice_angstrom": [[10.905, -0.107, 0.339], [-0.107, 11.237, -0.103], [0.339, -0.103, 11.209]], "sites_fractional": [["O", 0.0217, 0.6284, 0.2385], ["La", 0.2372, 0.6144, 0.1487], ["La", 0.1835, 0.1161, 0.2501], ["O", 0.3995, 0.7887, 0.6137], ["Zr", 0.708, 0.8983, 0.3801], ["Zr", 0.3484, 0.389, 0.362], ["O", 0.2268, 0.7294, 0.9655], ["O", 0.3469, 0.4787, 0.0065], ["Zr", 0.5237, 0.4284, 0.6274], ["O", 0.3626, 0.4001, 0.7578], ["O", 0.8596, 0.54, 0.9792], ["O", 0.17, 0.5694, 0.7581], ["O", 0.2003, 0.2057, 0.7196], ["O", 0.0509, 0.0336, 0.689], ["Zr", 0.6752, 0.3891, 0.3004], ["Zr", 0.5471, 0.3812, 0.9526], ["O", 0.1141, 0.4437, 0.1071], ["O", 0.7808, 0.2955, 0.4259], ["O", 0.3413, 0.0474, 0.5811], ["La", 0.7369, 0.5965, 0.806], ["O", 0.8561, 0.4593, 0.2139], ["Zr", 0.1056, 0.0994, 0.8623], ["O", 0.5154, 0.2767, 0.3295], ["O", 0.4303, 0.8368, 0.881], ["O", 0.5636, 0.5663, 0.953], ["O", 0.8406, 0.2397, 0.7144], ["O", 0.9206, 0.1233, 0.9333], ["O", 0.6592, 0.7846, 0.8408], ["O", 0.6705, 0.771, 0.516], ["Zr", 0.0275, 0.4377, 0.2784], ["O", 0.8943, 0.7379, 0.723], ["Zr", 0.1377, 0.1449, 0.5568], ["O", 0.2717, 0.2298, 0.4406], ["Zr", 0.2457, 0.3219, 0.0403], ["O", 0.9874, 0.7343, 0.4922], ["O", 0.4445, 0.9642, 0.0804], ["O", 0.9837, 0.0273, 0.2385], ["Zr", 0.178, 0.388, 0.7572], ["La", 0.0334, 0.8378, 0.3195], ["O", 0.5461, 0.8185, 0.3138], ["O", 0.4225, 0.5425, 0.2712], ["Zr", 0.2628, 0.882, 0.5563], ["La", 0.8848, 0.956, 0.0695], ["O", 0.799, 0.4859, 0.6302], ["Zr", 0.8877, 0.3383, 0.5726], ["Zr", 0.7631, 0.1181, 0.8219], ["O", 0.3989, 0.0457, 0.3027], ["La", 0.1286, 0.5854, 0.5403], ["O", 0.2814, 0.0258, 0.8473], ["O", 0.4345, 0.7343, 0.1135], ["Zr", 0.8662, 0.1566, 0.3227], ["Zr", 0.3916, 0.8756, 0.2466], ["O", 0.68, 0.582, 0.2703], ["O", 0.1849, 0.1411, 0.0399], ["O", 0.6036, 0.3842, 0.7805], ["O", 0.0007, 0.2612, 0.2349], ["Zr", 0.4637, 0.1317, 0.4554], ["La", 0.0435, 0.7244, 0.8645], ["O", 0.1927, 0.4899, 0.3487], ["Zr", 0.2795, 0.9082, 0.9813], ["O", 0.4976, 0.2524, 0.5826], ["O", 0.6877, 0.7291, 0.0843], ["Zr", 0.5563, 0.597, 0.1414], ["O", 0.7593, 0.2446, 0.1997], ["La", 0.5804, 0.1403, 0.1268], ["O", 0.0712, 0.3776, 0.6198], ["Zr", 0.9437, 0.8873, 0.6239], ["La", 0.4834, 0.6634, 0.4574], ["O", 0.4221, 0.248, 0.9772], ["La", 0.8063, 0.6186, 0.4652], ["La", 0.3814, 0.6303, 0.8323], ["La", 0.5869, 0.8881, 0.6839], ["O", 0.1314, 0.8079, 0.6588], ["O", 0.6907, 0.2529, 0.9598], ["O", 0.3597, 0.4837, 0.522], ["O", 0.9494, 0.7646, 0.0563], ["La", 0.8894, 0.3337, 0.032], ["O", 0.6886, 0.9939, 0.9984], ["O", 0.1422, 0.9883, 0.4548], ["Zr", 0.5788, 0.8425, 0.9925], ["O", 0.1054, 0.3135, 0.9076], ["O", 0.2198, 0.8885, 0.1717], ["O", 0.826, 0.7796, 0.2853], ["O", 0.5409, 0.6009, 0.6814], ["La", 0.4143, 0.1725, 0.7667], ["O", 0.8064, 0.9691, 0.7236], ["O", 0.083, 0.9313, 0.9334], ["O", 0.61, 0.4741, 0.4626], ["O", 0.5907, 0.0744, 0.7815], ["O", 0.2878, 0.7834, 0.3933], ["O", 0.9898, 0.1937, 0.4704], ["O", 0.9647, 0.4771, 0.4488], ["Zr", 0.8499, 0.6396, 0.1459], ["O", 0.5961, 0.4111, 0.1285], ["O", 0.2846, 0.3021, 0.209], ["O", 0.5915, 0.0146, 0.4852], ["O", 0.866, 0.9467, 0.4672], ["O", 0.7345, 0.0298, 0.2566]]}, "run_times": ["r²SCAN and HSE06 on the channel's crystal in our DFT code (8 atoms): 120 s on 16 vCPUs (Intel Xeon).", "melt, quench and vibrations of the glass with PET-MAD, 6 runs (98 atoms): 708 to 824 s each on 4 vCPUs (Intel Xeon).", "r²SCAN relaxation of the glass in our DFT code, 6 runs (98 atoms): 171 to 575 s each on 16 vCPUs (AMD EPYC, Intel Xeon).", "levels of the glass in our DFT code, once with HSE06 and twice with dielectric-dependent PBE0, 6 runs (98 atoms): 228 to 655 s each on 16 vCPUs (AMD EPYC, Intel Xeon).", "melt and quench of the insulator on the channel with PET-MAD, 10 runs (216 atoms): 676 to 1,160 s each on 16 vCPUs (AMD EPYC, Intel Xeon).", "r²SCAN relaxation of the stack in our DFT code, 10 runs (216 atoms): 149 to 598 s each on 16 vCPUs (AMD EPYC, Intel Xeon)."]}